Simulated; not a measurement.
{"formula": "ScFe4Si2", "space_group": "Pnnm", "property": "magnetic ground state among collinear orders", "method": {"name": "r²SCAN", "program": "dft", "known_error": "On metals of V to Ni other than oxides and halides in our tests, it told rightly whether a magnet has a net moment or is an antiferromagnet in 82 of 96, made strong magnets' net moments 14% too large on average, and gave moments to 13 of 22 that have no magnetic order."}, "notes": ["The moments are spins alone, and a site's is that within a sphere whose radius is about 0.4 of its atom's shortest bond.", "A label such as Fe1 counts that element's sites, in the structure's order.", "r²SCAN puts the magnetic metals Cr, Fe and Co too low in energy beside many of their compounds, so one that has been made can seem unstable, most of all where that element is among its competing phases.", "r²SCAN can give a metal moments that are too large, or that the real one lacks, and can choose the wrong order."], "caution": "Some of these results are doubtful; see the notes after them.", "values": {"magnetic_order": "antiferromagnetic", "kind_of_order_is_decided_in_this_method": true, "net_moment_μB_per_formula_unit": 0.0, "site_moments_μB": {"Fe1": [2.43, -2.43], "Fe2": [2.11, -2.11], "Si": [0.03, -0.03]}, "list_of_orders_from_another_structure_or_filling": [{"order": "the ground state's order (spins opposed in all of the Fe–Fe pairs at 2.46 Å, none at 2.49 Å, half at 2.61 Å, none at 3.90 Å and all at 4.33 Å)", "energy_meV_per_magnetic_atom": -21}, {"order": "parallel spins", "energy_meV_per_magnetic_atom": 0}, {"order": "spins opposed in all of the Fe–Fe pairs at 2.46 Å, none at 2.49 Å, half at 2.61 Å, none at 3.90 Å and none at 4.33 Å", "energy_meV_per_magnetic_atom": 9.5}, {"order": "spins opposed in none of the Fe–Fe pairs at 2.46 Å, none at 2.49 Å, all at 2.61 Å, none at 3.90 Å and none at 4.33 Å", "energy_meV_per_magnetic_atom": 34}]}, "structure": {"cell": {"a": 6.451, "b": 7.337, "c": 3.899}, "sites": [["Sc", "2a", 0, 0, 0], ["Fe", "4g", 0.1512, 0.3887, 0], ["Fe", "4g", 0.423, 0.151, 0], ["Si", "4g", 0.2641, 0.6971, 0]], "relaxed_in": "r²SCAN", "starting_structure": "a calculated one from the Materials Project"}, "ground_state": {"method": "r²SCAN", "program": "dft", "energy_above_hull_meV_per_atom": 20}, "notes_on_the_results": {"notes": ["By their coarse meshes of k-points, the list's energies can be several meV off.", "The runs in the list of orders had another structure, spin state or filling of the orbitals than the ground state, so their energies don't measure the coupling of its spins.", "The crystal's relaxation began in space group P4_2/mnm with 14 atoms in the primitive cell, and didn't keep that symmetry.", "Spins are opposed in all of the Fe2–Fe2 pairs at 2.43 Å and in none of the Fe1–Fe2 pairs at 2.46 Å. The spins form (010) layers 1.7 to 1.9 Å apart, two up and two down. In the usual tetragonal axes of the undistorted crystal, they are (100) layers.", "This is the lowest state found from 29 collinear starts. The list's distances and energies, per Fe, are from rougher runs with fewer k-points, on one structure from earlier in the search, far from the final one. With the two compared states relaxed and with the full k-points, this state lies 6.5 meV per Fe below parallel spins. The list leaves out further states, from +50 up.", "Parallel spins gain 57 meV per Fe by a distortion that changes the crystal's symmetry, to which an opposed order led, and the comparison allows for that."]}}